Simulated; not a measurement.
{"formula": "Pt5In", "space_group": "Cmmm", "property": "optical response and colour of a metal", "method": {"name": "r²SCAN", "program": "dft", "known_error": "In our tests on 21 metals, its reflectance near 633 nm missed the measured one by 4 percentage points in the median, but by 19 to 28 in copper, TiN and AuAl₂, and in an earlier test by 38 in VN."}, "notes": ["The spectrum is that of independent particles, without local fields or spin–orbit coupling. The free electrons' damping isn't calculated, but taken as 0.1 eV. The transitions between bands are smeared by 0.1 eV, and their lifetimes, which would smooth peaks and dips, are left out.", "A reflectance is a flat surface's at normal incidence, and the colour is that of its mirror reflection in daylight. They and ε are means over polarisations. The film is free-standing and has that mean ε, and the sunlight is AM1.5G. The sphere is far smaller than the wavelength, and a value for a range is a mean over photon energy.", "The lowest plasmon is taken as the first energy at which ε₁ rises through zero with an ε₂ under 2, or under 5 if that zero is sharp. The strongest peak of energy loss can lie far higher. Over 8 eV ε₁ often grazes zero, so the plasmon can be many eV wide, and another zero could have counted. Its energy hasn't been tested against measurement."], "structure": {"cell": {"a": 4.024, "b": 11.963, "c": 3.959}, "sites": [["Pt", "2a", 0, 0, 0], ["Pt", "4i", 0, 0.3299, 0], ["Pt", "4j", 0, 0.1645, 0.5], ["In", "2c", 0.5, 0, 0.5]], "relaxed_in": "r²SCAN", "starting_structure": "a calculated one from the Alexandria database"}, "values": {"unscreened_plasma_energy_of_free_electrons_eV": 4.62, "least_unscreened_plasma_energy_over_polarisations_eV": 4.07, "polarisation_of_plasmon_and_onset": "along a", "lowest_plasmon_eV": 23.75, "interband_onset_eV": null, "reflectance_percent": {"450 nm": 63, "550 nm": 67, "633 nm": 67, "650 nm": 67}, "permittivity_at_633_nm": {"ε1": -11, "ε2": 28}, "interband_ε2": {"0.5 eV": 98, "0.75 eV": 69, "1 eV": 50, "1.25 eV": 41, "1.5 eV": 40, "2 eV": 27, "3 eV": 12, "5 eV": 5.3}, "plasmonic_quality_−ε1/ε2_at_633_nm": 0.4, "colour_CIELAB": {"L*": 85, "a*": -1, "b*": 3, "C*": 4}, "sunlight_absorbed_by_an_opaque_piece_percent": 31, "daylight_through_a_10_nm_film_percent": 17, "width_of_hyperbolic_range_eV": 0.0, "absorption_of_a_small_sphere_in_water_um2_per_um3": {"400 to 700 nm": 14, "700 to 1350 nm": 3.3}, "mean_interband_ε2_from_800_to_2500_nm": 56}, "ground_state": {"method": "r²SCAN", "program": "dft", "energy_above_hull_meV_per_atom": 4, "magnetic_order": "none"}, "notes_on_the_results": {"notes": ["The free electrons' plasma energy is 4.62 eV (5.1 along a, 4.1 along b and 4.7 along c). The plasmon is given for light polarised along a, where the crystal conducts best. That polarisation's ε₁ first rises through zero at 5.35 eV, but with an ε₂ of 5.3 that is too damped to count as a plasmon. The lowest zero that is sharp, or has little loss, is the plasmon at 23.75 eV.", "For light polarised along a, the ε₂ of the transitions between bands is already over 1 at 0.3 eV, the lowest energy that is looked at, so no onset is given. A clear window, in which it stays under 1 just above the plasmon, is looked for only where the plasmon lies under 5 eV.", "Between 0.5 and 5 eV, a small sphere of it in water absorbs with its most prominent peak at 4.52 eV, where its cross-section for each volume is 78 μm² per μm³ and ε is −2.2 + 5.5i for the polarisation that absorbs most. The sphere's plasmon needs ε₁ near −3.5 and a small ε₂.", "From 4.93 eV to 5.34 eV, ε₁ is negative for one polarisation and positive for another, and that is the widest of several such stretches. But to count as hyperbolic it has to be larger in size than ε₂ in both, and no such range is 0.05 eV wide. Within that stretch it comes nearest at 5.06 eV, where ε is −0.54 + 5.6i along a, −0.27 + 4.9i along b and 0.53 + 5.3i along c."]}, "run_times": {"this_property": ["r²SCAN single point with independent-particle optics (6 atoms, 648 k-points, 55 empty bands): 23 min on 4 vCPUs (AMD EPYC)."]}}